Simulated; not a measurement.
{"property": "adsorption energy", "adsorbate": "PCl3", "adsorbate_name": "phosphorus trichloride", "adsorbate_formula": "Cl3P", "surface": "bare Rh(111)", "series": ["Adsorption of the compounds MCl3 on bare Rh(111), changing the central atom M", "Adsorption of PCl3 on the close-packed faces of bare metals, changing the metal"], "definition": "The energy of the slab with one adsorbate, less those of the relaxed clean slab and the free adsorbate, so that a negative one means binding. It has no zero-point, thermal or spin–orbit term.", "method": "Plane-wave PAW DFT, with a dipole correction and Gaussian smearing of 0.2 eV, extrapolated to none. r²SCAN+rVV10 relaxed the slabs at a cutoff of 570 eV with a shifted 2×2 mesh, and their energies are single points with a Γ-centred 3×3 mesh. rev-vdW-DF2 and vdW-DF2 each relaxed the lowest structure and its references again, with no search of its own (so a looser form may be lower in it) and with the slab scaled to its own lattice, at 510 eV (570 for vdW-DF2). The free adsorbate is in a box, at Γ with 0.01 eV of smearing. The DFT code's cutoffs are the middle of a smooth edge, and its single points have its search for lower electronic states. The slab's runs have no spin, though r²SCAN+rVV10 would lower the clean one's free energy at this smearing by 0.10 eV by making it magnetic, which is probably an artefact.", "slab": "The slab was cut from the bulk crystal, with 4 atomic layers. The lowest 2 are held at the bulk's places. Its cell has 64 Rh, and one adsorbate on one side, which is 1.01 per nm².", "search": "The learned potential PET-MAD with D3 and another learned potential proposed poses from 208 starts and 48 further moves. DFT took a few steps in 11 trials, and went on to relax 6. The search was for the whole molecule, and didn't look for its reactions, whose products may lie much lower. Starts were put in contact, so a barrier may lie between the gas and a structure here.", "known_errors": "Against 16 measured energies of NH₃ and small organic molecules on Cu, Ag, Au and Pt, r²SCAN+rVV10 failed our check. It missed them by 0.22 eV on average (31% of their mean), always binding too strongly, and changes between like cases by 0.22 eV (42%). The other methods' errors in the energies were 11% in rev-vdW-DF2, 34% in vdW-DF2 and 55% in RPBE (4 cases). None of those adsorbates had Cl or P. Against the RPA on its own structures, on Cu, Ru, Mo and TiN, r²SCAN+rVV10 bound molecules more strongly by 0.42 eV on average (44%, in 38 cases), and atoms and radicals by 0.45 eV (12%, in 17). rev-vdW-DF2 did so by 21% and 13%. In 70 random cases, two searches that were at least as thorough as this one differed by over 0.05 eV in five (by up to 1.2 eV, or about 50%), and in a sixth only one of them found a minimum with the molecule whole. So a lower structure is missed in a few per cent or more. In 25 cases, 1.3 to 2 times the area moved the energy by 0.02 eV on average (1%), and 0.19 at most. On ten metallic faces two more held layers moved CO's and O's energies by 0.06 eV on average (2%), and by 0.13 at most.", "adsorption_energy_eV": {"r²SCAN+rVV10": -2.37, "rev-vdW-DF2": -1.98, "vdW-DF2": -1.29}, "agreement": "The 3 functionals agree on the sign. They span 1.08 eV, or 46% of r²SCAN+rVV10's value.", "lower_product_from_another_start": {"about": "So in r²SCAN+rVV10 the whole adsorbate is at best metastable. The barrier to this wasn't calculated and may be high, and other products may lie lower.", "binding": "It is split into P (bonded to the surface's Rh) and 3 × Cl (bonded to the surface's Rh). Within the adsorbate 3 P–Cl bonds opened.", "energy_from_the_same_zero_eV": {"r²SCAN+rVV10": -6.15, "rev-vdW-DF2": -5.4, "vdW-DF2": -4.07}}, "log10_of_the_desorption_rate_per_s": {"about": "Only an estimate, which takes the binding energy for the barrier. Its prefactor of 1e16 per second is assumed, and could be off by two or three powers of ten. Each 0.1 eV of error in the energy is about another, and r²SCAN+rVV10 mostly binds too strongly, so the true rate is probably higher, and may lie outside the range. A reaction may come first.", "150 °C": {"r²SCAN+rVV10": -12, "range_over_the_functionals": [-12, 1]}, "300 °C": {"r²SCAN+rVV10": -5, "range_over_the_functionals": [-5, 5]}}, "in_r²SCAN+rVV10": {"geometry": {"about": "A bond here is a distance within 0.4 Å of the sum of two covalent radii, or 0.3 Å with H.", "binding": "Its P is bonded to 1 Rh of the surface; 1 of its Cl is bonded to 1 Rh of the surface.", "bonds_to_the_surface": {"adsorbate P (which had bonds to 3 Cl) to surface Rh": {"ang": [2.1], "bond_index_ICOBI": [0.8]}, "adsorbate Cl (which had bonds to 1 P) to surface Rh": {"ang": [2.49], "bond_index_ICOBI": [0.22]}}, "height_of_its_lowest_P_over_the_outermost_Rh_ang": 2.21, "its_most_changed_bonds_free_and_adsorbed_ang": {"P–Cl": [[2.055, 2.164], [2.056, 2.048], [2.055, 2.048]]}, "angles_free_and_adsorbed_deg": {"at its bonded P": [[100.6, 100.6, 100.7], [98.9, 98.9, 100.1]]}, "largest_move_in_the_slab_but_for_H_ang": {"Rh": 0.14}, "shortest_distance_to_its_periodic_images_ang": 8.12}, "parts_of_the_energy_eV": {"straining_the_slab": 0.13, "straining_the_adsorbate": 0.07, "joining_the_two_in_those_shapes": -2.57}, "rVV10's_term_within_the_whole_eV": -0.52, "bader_charges_e": {"net_on_the_adsorbate's_atoms": 0.03, "at_its_closest_bonds_before_and_after": {"adsorbate P (which had bonds to 3 Cl)": [1.64, 1.57], "adsorbate Cl (which had bonds to 1 P)": [-0.55, -0.45], "surface Rh": [-0.06, -0.16]}}, "dipole_of_the_free_adsorbate_debye": 0.48, "work_function_clean_and_covered_eV": [5.23, 4.88], "d_band_centre_of_the_clean_site_from_the_fermi_level_eV": {"Rh": -1.91}, "vibrations": {"about": "Harmonic and unscaled. The slab is fixed but for atoms bonded to the adsorbate (unless 6.5 or more times as heavy as their partner), so some modes are partly the slab's. The zero-point change is with all of it fixed. The adsorbed list has only modes with over 12% of their kinetic energy on the adsorbate. Modes against the surface are rough, and those under 100 cm⁻¹ aren't listed.", "free_per_cm": [505, 486, 486, 255, 183, 183], "adsorbed_per_cm": [540, 468, 360, 293, 201, 196, 183, 161, 153, 145, 118, 100], "change_of_zero_point_energy_on_adsorption_eV": 0.02}, "other_relaxed_structures": [{"binding": "Its P is bonded to 1 Rh of the surface; 2 of its Cl are each bonded to 1 Rh of the surface.", "closest_bonds": ["adsorbate P (which had bonds to 3 Cl) to surface Rh, 2.10 Å", "adsorbate Cl (which had bonds to 1 P) to surface Rh, 2.55 Å"], "energy_from_the_same_zero_eV": -2.33}, {"binding": "Its P is bonded to 1 Rh of the surface.", "closest_bonds": ["adsorbate P (which had bonds to 3 Cl) to surface Rh, 2.11 Å"], "energy_from_the_same_zero_eV": -2.32}], "structure": {"about": "In Å, from the slab's nearest atom, with z along the outward normal.", "cell_ang": [[10.714, 0.0, 0.0], [-5.357, 9.279, 0.0], [0.0, 0.0, 27.0]], "adsorbate": ["P -0.35 0.01 2.07", "Cl -2.48 0.03 2.42", "Cl 0.19 1.57 3.29", "Cl 0.15 -1.57 3.28"], "nearest_atoms_of_the_slab": ["Rh 0.00 0.00 0.00", "Rh -2.73 0.00 -0.06", "Rh -1.37 2.36 -0.15", "Rh -1.36 -2.35 -0.15", "Rh 1.33 2.34 -0.14", "Rh 1.33 -2.34 -0.14", "Rh 2.68 0.00 -0.14", "Rh -4.05 2.34 -0.15", "Rh -4.05 -2.33 -0.15", "Rh -5.39 0.00 -0.15"]}}, "as_the_other_functionals_relaxed_it": {"rev-vdW-DF2": {"lattice_longer_by_percent": 0.6, "bond_from_its_P_to_Rh_ang": 2.13}, "vdW-DF2": {"lattice_longer_by_percent": 4.3, "bond_from_its_P_to_Rh_ang": 2.18}}, "orbital_levels_from_the_vacuum_eV": {"about": "An empty level within 1.2 eV of the vacuum is left out.", "r²SCAN+rVV10": {"free_adsorbate": {"highest_filled": -7.31, "lowest_empty": -2.1}}}, "runs_below": "They are those on the slab with its adsorbate, and any that ran out of memory. The references' had like inputs, and are left out with their warnings. The first steps were stopped after six on purpose, which the DFT code can call a failure.", "run_times": ["relaxations with a learned potential, and not DFT (68 atoms): 8 s on one shared H100.", "search for poses with the learned potential PET-MAD-S 1.6.0 and D3 (68 atoms): 969 s on 16 vCPUs (Intel Xeon).", "r²SCAN+rVV10 first steps from several poses in the DFT code, 4 runs (68 atoms): 138 to 992 s each on 8 vCPUs (AMD EPYC, Intel Xeon).", "r²SCAN+rVV10 relaxation, 2 runs (68 atoms): 140 to 269 s each on 8 vCPUs (AMD EPYC).", "r²SCAN+rVV10 forces at displaced structures, for vibrations, in the DFT code (68 atoms): 2,479 s on 8 vCPUs (AMD EPYC).", "r²SCAN+rVV10 single point, 4 runs (68 atoms): 295 to 2,373 s each on 8 vCPUs (AMD EPYC, Intel Xeon).", "rev-vdW-DF2 relaxation, 2 runs (68 atoms): 97 to 173 s each on 8 vCPUs (AMD EPYC).", "rev-vdW-DF2 single point, 2 runs (68 atoms): 80 to 161 s each on 8 vCPUs (AMD EPYC, Intel Xeon).", "vdW-DF2 relaxation, 2 runs (68 atoms): 130 to 352 s each on 8 vCPUs (AMD EPYC, Intel Xeon).", "vdW-DF2 single point, 2 runs (68 atoms): 162 to 209 s each on 8 vCPUs (Intel Xeon)."]}